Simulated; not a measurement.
{"formula": "FeWO4", "space_group": "P2/c", "property": "relaxed structure and ground state", "method": {"name": "BEEF-vdW", "program": "VASP 6.6.1", "in_general": "The crystal is relaxed with density functional theory in VASP, a plane-wave PAW code, using BEEF-vdW, a nonlocal van der Waals functional that was trained on molecules, solids and surfaces, with spin. DFT starts from a learned potential's guess (PET-MAD or PET-OMat) where that lies near the starting structure, and from the starting structure too where the guess goes far. A few collinear magnetic orders are tried wherever a moment survives, and the relaxation keeps the starting symmetry unless such an order lowers it. All this is at 0 K, for perfectly ordered crystals, without zero-point energy, spin–orbit coupling or a Hubbard U. VASP gives the energies, forces and stresses, and our own optimiser moves the atoms and the cell, with the stress corrected for the finite cutoff."}, "values": {"volume_Å3_per_atom": 11.45, "density_g_per_cm3": 7.34, "formation_energy_eV_per_atom": -1.801, "band_gap_eV": 0.1, "least_direct_gap_eV": 0.1, "magnetic_order": "antiferromagnetic", "net_spin_moment_μB_per_formula_unit": 0.0, "largest_atomic_spin_moment_μB": 3.37}, "structure": {"cell": {"a": 4.741, "b": 5.789, "c": 5.006, "beta": 89.27}, "sites": [["Fe", "2e", 0, 0.1618, 0.25], ["W", "2f", 0.5, 0.678, 0.25], ["O", "4g", 0.2465, 0.1267, 0.6033], ["O", "4g", 0.2827, 0.3913, 0.0686]], "relaxed_in": "BEEF-vdW", "starting_structure": "a measured one from the Crystallography Open Database", "before_relaxation": {"space_group": "P2/c", "cell": {"a": 4.73, "b": 5.703, "c": 4.952, "beta": 90}, "sites": [["Fe", "2e", 0, 0.1744, 0.25], ["W", "2f", 0.5, 0.6799, 0.25], ["O", "4g", 0.2462, 0.1256, 0.6096], ["O", "4g", 0.2841, 0.395, 0.066]]}}, "measured": ["Measured at an unlisted temperature: a = 4.730 Å, b = 5.703 Å, c = 4.952 Å and β = 90.00° (Zeitschrift für Kristallographie 124, 192, 1967; COD 9008124). The relaxed volume is 2.9% larger. In the measured cell, the relaxed fractional coordinates put every atom within 0.08 Å of its measured place."], "notes_on_the_results": {"notes": ["Relaxed FeWO₄: space group P2/c, 12 atoms in the primitive cell, 11.45 Å³ per atom, 7.34 g/cm³", "Neighbours: Fe has 6 O (2 at 2.09, 2 at 2.14 and 2 at 2.16 Å) [FeO₆ octahedron, angles 79 to 101°]. W has 6 O (2 at 1.81, 2 at 1.93 and 2 at 2.16 Å) [WO₆ octahedron, uneven bonds, angles 75 to 103°]. O1 has 1 W at 1.81 Å and 2 Fe at 2.14 and 2.16 Å. O2 has 2 W at 1.93 and 2.16 Å and 1 Fe at 2.09 Å. The shortest Fe–Fe distance is 3.13 Å, W–W 3.24 Å and Fe–W 3.55 Å.", "Formation energy: −1.801 eV per atom, from ferromagnetic bcc Fe (space group Im-3m), bcc W (space group Im-3m) and O₂ molecules.", "Magnetism: antiferromagnetic, with no net moment. Spins are parallel out to 4.65 Å, and opposed in all of the Fe–Fe pairs at 4.74 Å and in none at 5.01 Å. The spins form alternating (100) layers, 4.7 Å apart. The moments within atomic spheres, whose radii are about 0.4 of each atom's shortest bond and so grow with it, are Fe ±3.37, O1 ±0.04 μB.", "This is the lowest state found from 14 collinear starts. On the structure relaxed from parallel spins, rougher runs with fewer k-points give the states these energies in meV per Fe, by the share of Fe–Fe pairs that are opposed: this order (none at 3.11 Å, none at 4.66 Å and all at 4.75 Å), −7.2; none at 3.11 Å, all at 4.66 Å and all at 4.75 Å, −4.2; none at 3.11 Å, all at 4.66 Å and none at 4.75 Å, −2.8; parallel, 0; all at 3.11 Å, all at 4.66 Å and none at 4.75 Å, +40. With each relaxed and with the full k-points, this state lies 9.9 meV per Fe below parallel spins. The list leaves out further states, from +13.3 up.", "Band gap (BEEF-vdW): 0.10 eV, direct. That is in the zone of the magnetic cell, which is twice as large as the crystal's primitive cell and folds its bands."]}, "run_times": {"this_calculation": ["VASP, BEEF-vdW single point, 9 runs (12 atoms): from 72 s (96 k-points, light settings) to 22 min (120 k-points, spin-polarised, light settings) on 16 vCPUs, summing to 65 min.", "VASP, BEEF-vdW single point, 13 runs (spin-polarised): from 3.6 min (24 atoms, 54 k-points, light settings) to 20 min (24 atoms, 48 k-points, light settings) on 32 vCPUs, summing to 1.9 h.", "The learned potential PET-OMat, finite-difference Hessian to precondition DFT's relaxation, 4 runs: from 7 s (12 atoms) to 13 s (24 atoms) on 4 vCPUs (AMD EPYC), summing to 40 s.", "VASP, BEEF-vdW relaxation, 3 runs (12 atoms, spin-polarised): from 19 min (150 k-points, 5 steps) to 62 min (384 k-points, 6 steps) on 16 vCPUs (AMD EPYC), summing to 1.8 h.", "VASP, BEEF-vdW relaxation, 2 runs (24 atoms, spin-polarised): 25 min (72 k-points, 4 steps) and 31 min (36 k-points, 8 steps) on 32 vCPUs.", "VASP, BEEF-vdW single point with band energies (24 atoms, 192 k-points, bands at 205 k-points, spin-polarised): 2.8 h on 32 vCPUs (AMD EPYC).", "Together these used 227 vCPU-hours."]}}